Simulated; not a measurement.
{"formula": "InP", "space_group": "F-43m", "property": "point defect", "of": {"defect": "interstitial Pt"}, "method": {"name": "r²SCAN+rVV10 supercell at one k-point, searched from several starting structures in PBEsol, corrected for its size, and set against HSE06's band edges, with the energies of the states that are stable or nearly so from a larger supercell of 128 atoms", "program": "VASP 6.6.1, with our DFT code for the band edges and the permittivity, and pydefect 0.10.1 for the correction", "known_error": "Twenty-nine levels of Ti to Cu, nearly all in tetrahedral semiconductors, were 0.2 eV from measured ones on average, but both in gaps of over 3.5 eV were 0.8 too high; formation energies were 0.5 eV off for Schottky and Frenkel pairs, nearly all in halides, and a like calculation of neutral oxygen vacancies was 0.8 eV off; those tests had no larger supercell and no 4d or 5d guest."}, "notes": ["Charges from +4 to 0 were calculated, in a supercell of 54 atoms whose images lie 12.5 Å apart. There, at one mean-value k-point, away from Γ, VASP relaxed 16 defect structures with PBEsol, and then, with r²SCAN+rVV10, the best at each charge that the defect held. A relaxation stops, often at its first step in the second functional, once it is predicted to gain under 4 meV more in the first or 8 meV in the second, and that gain is counted. One that runs out of steps may have up to 50 meV left. The size correction (after Kumagai and Oba) uses a static permittivity of 12.5.", "Spin–orbit coupling is left out, though it is strong in the 5d shell of Pt, so any level or spin that involves that shell is less sure."], "caution": "Some of these results are doubtful; see the notes after them.", "values": {"host_band_gap_eV": 1.42, "stable_charges": [2, 1, 0], "further_charges_may_be_stable": true, "transition_levels": [{"charges": "+2/+1", "above_valence_band_eV": 0.11, "below_conduction_band_eV": 1.31}, {"charges": "+1/0", "above_valence_band_eV": 0.46, "below_conduction_band_eV": 0.96}], "formation_energy_with_fermi_level_at_valence_band_top_eV": {"+2": 2.22, "+1": 2.33, "0": 2.79}, "formation_energy_with_fermi_level_in_mid_gap_eV": 2.79, "growth_for_these_energies": {"favours_the_defect": "most", "chemical_potentials_from_elements_at_0_K_eV": {"Pt": -1.37}, "in_equilibrium_with": ["solid PtIn₂ from the Materials Project", "solid PtP₂ from the Materials Project"]}, "unpaired_electrons": {"+2": 0, "+1": 1, "0": 0}, "capture_of_a_carrier": {"charge_before": 1, "captures": "electron", "zero_phonon_line_eV": 0.96, "relaxation_energy_eV": 0.17, "mean_phonon_energy_meV": 26, "huang_rhys_factor": 6.6, "classical_barrier_to_nonradiative_capture_eV": 0.88, "emission_peak_if_radiative_eV": 0.78, "emission_width_at_300_K_eV": 0.23}}, "structure": {"cell": {"a": 5.886}, "sites": [["In", "4a", 0, 0, 0], ["P", "4c", 0.25, 0.25, 0.25]], "relaxed_in": "r²SCAN+rVV10", "starting_structure": "a measured one from the Crystallography Open Database"}, "ground_state": {"method": "r²SCAN+rVV10", "program": "our DFT code", "energy_above_hull_meV_per_atom": 0, "magnetic_order": "none"}, "notes_on_the_results": {"notes": ["Aligned by the mean electrostatic potential, HSE06's valence-band top lies 0.23 eV below r²SCAN+rVV10's, and its conduction-band bottom 0.12 eV above r²SCAN+rVV10's, whose gap is 1.06 eV with the supercell's settings. Unless it is said below, a deep level stays put while those edges move, so its depth changes by that edge's shift.", "With r²SCAN+rVV10, VASP also relaxed the states that are stable or nearly so in a larger supercell, of 128 atoms whose images lie 16.6 Å apart, and corrected them likewise. That changed their energies by −0.02 eV at +3, +0.09 eV at +2, +0.08 eV at +1 and +0.05 eV at 0. The results include those changes, while the structures, the relaxation that follows a capture and any other state's energy are the first cell's. Counting from the valence-band top, the first cell alone gave (+2/+1) at 0.12 eV; (+1/0) at 0.49 eV.", "At a charge of +2, it has 3 P at 2.30 to 2.45 Å and 3 In at 2.74 to 2.79 Å. At a charge of +1, with one unpaired electron and 50% of the atoms' spin on one Pt and one P, it has 3 P at 2.38 to 2.45 Å and 3 In at 2.72 Å. At a charge of 0, it has 3 P at 2.44 Å and 3 In at 2.67 to 2.70 Å.", "From its element at 0 K, whatever else that would form, it costs 1.37 eV less.", "At a charge of +1 the defect can capture an electron from the conduction-band bottom, which frees 0.96 eV. The atoms then move, by 2.2 amu^½ Å in mass-weighted distance, and give 0.17 eV to phonons, so the emission peaks at 0.78 eV. Of that relaxation, 0.04 eV is the correction for the cell's size, mostly for the ions' polarisation beyond it. The motion and its forces are only those within the cell. By the forces that set off that motion, the phonons' mean energy is 26 meV, and so the Huang–Rhys factor is 6.6. That makes the band 0.16 eV wide at half its height in the cold, and 0.23 eV at 300 K. The two states' parabolas cross 0.88 eV up, which is the classical barrier to capture without light. Any error in HSE06's gap passes into these energies. Stiff modes rule the phonons' mean energy, so the Huang–Rhys factor is a lower bound. This isn't the light of a transition within Pt's own d or f shells, which wasn't calculated. In our tests in GaN, this method's emission peaks were 0.15 to 0.9 eV too low.", "Where Pt has a partly filled d or f shell, its levels are less sure, since r²SCAN misplaces such a shell. No run was made at a negative charge, since the search stops where PBEsol shows no level of the defect's own for more electrons, so such a state isn't ruled out. That near the valence-band top, and at so high a charge, (+2/+1) may not lie in the gap at all, given the error of the correction for the cell's size.", "These numbers aren't settled, and are only for information. With the Fermi level at the valence-band top, the formation energy came out at 3.57 eV at a charge of +4 and 2.42 eV at +3.", "The level (+2/+1) lies inside r²SCAN's own valence band, and would leave the gap if it moved with that edge to HSE06's. Each charge's spin was chosen at a k-point that splits degenerate levels, and in PBEsol unless another came close there, so a higher one may be the true one. Only its likeliest places were calculated, so a lower one may have been missed. Only the nearest neighbours are listed, so longer bonds may be left out.", "The functionals r²SCAN+rVV10, HSE06 and DD-RSH-CAM agree that this defect can turn positive (a donor level), and that it is stable at a charge of +2, +1 and 0. A level counts here however deep it is, and needn't dope the crystal. Further charges may be stable in each. Of the levels that can be compared, (+2/+1) differs most: r²SCAN+rVV10, HSE06 and DD-RSH-CAM put it 8%, 4% and 6% of the way up their gaps, and differ by 4% of the gap. These results aren't independent: each hybrid starts from r²SCAN+rVV10's structures and spins and tries no other charge, and r²SCAN+rVV10 takes HSE06's band edges.", "Across a series of dopants between the atoms in this crystal, r²SCAN+rVV10, HSE06 and DD-RSH-CAM agree on the trend of the levels that all three give as values. Among 13 dopants, 31 pairs of those levels have the same charges and lie at least 5% of the gap apart in some functional, and all three put 31 of these pairs in the same order. That leaves out any level that one of them doesn't settle, on which they may agree less. On whether a dopant can turn positive, negative, both or neither anywhere in the gap, they agree for 12 of the 13 whose stable charges all three give.", "The remaining notes are on the crystal's structure and ground state.", "At its size, the gap in r²SCAN+rVV10 is typically 20 to 40% too narrow, by our tests, and can be under half the real one."]}, "run_times": {"this_property": ["Our DFT code, r²SCAN single point, 2 runs (2 atoms): 2 s (6×6×6 k-mesh) and 3 s (9×9×9 k-mesh) on 4 vCPUs (Intel Xeon).", "Our DFT code, r²SCAN single point with band energies, 3 runs (2 atoms): from 4 s (7×7×7 k-mesh, bands at 4 k-points) to 7 s (6×6×6 k-mesh, bands at 45 k-points) on 4 vCPUs, summing to 17 s.", "Our DFT code, HSE06 single point with band energies (2 atoms, 7×7×7 k-mesh, bands at 2 k-points): 11 s on 16 vCPUs (AMD EPYC).", "Our DFT code, r²SCAN DFPT Γ-point phonons, permittivity and Born charges with their ground state (2 atoms, 432 k-points, 2,000-point k-mesh for the density and further k-points of its own for the field's response): 14 s on 4 vCPUs (AMD EPYC).", "pydefect, finite-size charge corrections, 22 runs: 2 s each on 4 vCPUs (AMD EPYC), summing to 44 s.", "Its runs, timed or not, include those on the perfect crystal, and any on an element, but not those behind its hull of competing phases."]}}